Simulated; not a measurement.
{"formula": "Na3Li2ReO6", "space_group": "C2/m", "property": "band gap", "method": {"name": "HSE06, without phonons or spin–orbit coupling, but for the values that name the coupling", "program": "dft", "known_error": "In our tests on 25 oxides of early transition metals to which it gave 2 to 4 eV, HSE06 missed the measured gap, mostly an edge of absorption, by 0.4 eV on average, and was usually too wide."}, "notes": ["HSE06's band edges were sought on its k-mesh, at points where the ground state's bands lie at or near their edges, and where its own levels pointed to a narrower gap. So a place that symmetry doesn't fix is usually taken from those bands, and is only rough.", "The change that spin–orbit coupling makes to the gap is from HSE06 made self-consistent with it.", "Coordinates of k are in the reciprocal axes of the conventional cell."], "values": {"band_gap_eV": 3.69, "gap_type": "indirect", "valence_top_at": "near k = (0.33, 1, −0.12)", "conduction_bottom_at": "zone-boundary point k = (0.5, 0.5, −0.5)", "least_direct_gap_eV": 3.76, "least_direct_gap_at": "zone-boundary point k = (0.5, 0.5, −0.5)", "band_gap_with_spin_orbit_eV": 3.6, "least_direct_gap_with_spin_orbit_eV": 3.67}, "structure": {"cell": {"a": 5.245, "b": 9.073, "c": 5.506, "beta": 108.42}, "sites": [["Na", "2a", 0, 0, 0], ["Na", "4g", 0, 0.3216, 0], ["Li", "4h", 0, 0.1663, 0.5], ["Re", "2d", 0, 0.5, 0.5], ["O", "4i", 0.2744, 0, 0.706], ["O", "8j", 0.2172, 0.3515, 0.705]], "relaxed_in": "r²SCAN", "starting_structure": "a calculated one, made by putting other elements into a structure from the Materials Project or the Crystallography Open Database and relaxing it with the learned potential PET-OMat"}, "ground_state": {"method": "r²SCAN", "program": "dft", "energy_above_hull_meV_per_atom": 11, "band_gap_eV": 2.7, "band_gap_with_spin_orbit_eV": 2.61, "magnetic_order": "none"}, "run_times": {"this_property": ["HSE06 single point with band energies, 2 runs (12 atoms): 11 s (84 k-points, bands at 8 k-points) and 12 s (30 k-points, bands at 2 k-points) on 16 vCPUs.", "HSE06+SOC single point with band energies (12 atoms, 30 k-points, bands at 2 k-points): 86 s on 16 vCPUs (Intel Xeon).", "Together these used 29 vCPU-minutes."]}}